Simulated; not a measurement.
{"formula": "NiCu", "space_group": "P6_3/mmc", "property": "magnetic moments under pressure", "method": {"name": "r²SCAN, from cells of slightly less and more volume with the shape and atoms relaxed, at 0 K", "program": "dft", "known_error": "In our tests of r²SCAN on three strongly magnetic metals, the net moment's fall with pressure was within 12% of the measured one in two of them, but three times too small in YFe₂, and in 29 crystals whose d ln m/d ln V was 1 or more, another meta-GGA found no magnetic order in half, and typically differed by a factor of two in the rest."}, "caution": "The crystal's structure or ground state is in some doubt; see the notes after the results.", "structure": {"cell": {"a": 2.478, "c": 8.193}, "sites": [["Ni", "2c", "1/3", "2/3", 0.25], ["Cu", "2a", 0, 0, 0]], "relaxed_in": "r²SCAN", "starting_structure": "a calculated one from the Alexandria database"}, "values": {"log_moment_slope_with_log_volume": 2.71, "hydrostatic_bulk_modulus_GPa": 192}, "ground_state": {"method": "r²SCAN", "program": "dft", "energy_above_hull_meV_per_atom": 49, "magnetic_order": "antiferromagnetic", "kind_of_order_is_decided_in_this_method": false}, "notes_on_the_results": {"notes": ["With 2% less and more volume (steps of 0.02 in ln V), and the shape and atoms relaxed, in the same magnetic order, the pressure changes by +4.03 and −3.64 GPa, which is a bulk modulus of 192 GPa. Each 1% of volume changes a by 0.33% and c by 0.34%.", "The integral of the spin density's size, which is 0.25 μB per atom, changes by −5.10% when squeezed and by +5.73% when stretched, so d ln m/d ln V is 2.71.", "The remaining notes are on the crystal's structure and ground state.", "Another structure of this formula, one from the Materials Project in space group R-3m, lies 10 meV per atom below the crystal.", "The magnetic order is undecided, since the lowest states are too close to rank with confidence. DFT often gives a metal weak moments that the real one lacks, so this one's may not be real."]}, "run_times": {"this_property": ["r²SCAN relaxation in a fixed cell, 5 runs (4 atoms, 5,832 k-points, spin-polarised, 1 step): 16 to 18 s each on 16 vCPUs (AMD EPYC), summing to 84 s."]}}